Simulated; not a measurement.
{"formula": "SnTe", "space_group": "Fm-3m", "property": "the elastic constants, and the bulk, shear and Young's moduli", "method": {"name": "small strains, starting from the crystal as relaxed in optB88-vdW", "program": "VASP 6.6.1", "run_in": "optB88-vdW", "as_run": ["VASP strained the relaxed crystal, in optB88-vdW."], "in_general": "The cell is strained slightly along each independent direction, its atoms are relaxed, and the elastic constants are read from the stresses, in the ground state's own method and magnetic order. The moduli are Hill's means for a dense polycrystal at 0 K. They say how a perfect crystal gives at first, and nothing of when it yields or breaks. Our DFT code, VASP or ABINIT gives the forces and stresses, and our own scripts fit the constants to them. Outside our DFT code they also relax the atoms, and they correct VASP's stress for its cutoff."}, "notes": ["VASP strained the relaxed crystal, in optB88-vdW."], "caution": "Some of these results are doubtful; see the notes after them.", "structure": {"cell": {"a": 6.415}, "sites": [["Sn", "4a", 0, 0, 0], ["Te", "4b", 0.5, 0.5, 0.5]], "relaxed_in": "optB88-vdW", "starting_structure": "a measured one from the Crystallography Open Database"}, "values": {"bulk_modulus_in_GPa": 42, "shear_modulus_in_GPa": 28, "Young's_modulus_in_GPa": 68}, "notes_on_the_results": {"notes": ["Elastic constants in GPa (atoms relaxed under strains of about 1%): C₁₁ = 120, C₁₂ = 3.6, C₄₄ = 16.2.", "A polycrystal, by Hill's mean: bulk modulus 42.2 GPa, shear modulus 27.8 GPa, Young's modulus 68.4 GPa, Poisson's ratio 0.23. The crystal is so anisotropic that the mean is only a rough guide, since Reuss's and Voigt's bounds put the shear modulus between 22.7 and 32.9 GPa."]}, "run_times": {"this_calculation": ["The learned potential PET-OMat, finite-difference Hessian to precondition DFT's relaxation, 2 runs (2 atoms): 1 s each on 4 vCPUs (AMD EPYC).", "VASP, optB88-vdW relaxation in a fixed cell for the elastic constants, 2 runs (2 atoms, 9×9×9 k-mesh, 1 step): 19 to 44 s each on 16 vCPUs (AMD EPYC).", "Together these used 17 vCPU-minutes."]}}